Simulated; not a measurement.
{"material": "amorphous C₅₇Si₄₃ at 2.148 g/cm³", "family": "covalent amorphous films", "design": {"base": "C", "second": "Si", "second_percent": 43, "third": null, "third_percent": 0, "fourth": null, "fourth_percent": 0, "packing": 81}, "method": "VASP, version 6.6.1. Learned potentials (NEP89, and with Si also a NEP fitted to PBEsol) cool six melts of 100 to 155 atoms at the design's density, with springs that keep H₂, N₂ and O₂ from forming, and with Si also keep O from bonding to C or H. Each melt is cooled at four rates, and PET-MAD anneals the lowest in energy of those with no crystallites or stacked layers, so a design can end amorphous only because it was cooled faster. r²SCAN+rVV10 (PAW, one k-point) relaxes each glass's atoms at 0 K, and gives its stresses under strains of 1.5%, in which the potential proposes how the ions follow. Directions in which it slides are pinned, which can raise a modulus and lower κ, and a cell over 1.6 times as stiff as the median is left out. On four cells, r²SCAN gives the spectrum of independent electrons, whose empty bands are raised by HSE06's shift, and a finite field gives ε∞ and the Born charges, for κ. Where those miss their sum rule by over 0.015 e an atom the field is run again, and one that stays over 0.1 is left out. The index is from that ε∞, with the spectrum's dispersion. A cell has no ε∞ where its r²SCAN gap at the field's one k-point is under 0.25 eV, or where ε∞ differs by over 1.4 times between axes, is over 20, or lies far above its own spectrum's sum. Each cell's numbers of atoms are rounded so that it has an even number of electrons. The random starts are fixed, so a design always gives the same cells, and designs a point or two apart often share some.", "check_against_measurements": {"summary": "Against measurements on deposited films, at their measured densities, this method's mean error, and its root-mean-square error in a change, were: Young's modulus 15% high and 31% (9 cases, and 4 with no value); index 31% high and 76% (10 cases, and 7 with no value); dielectric constant κ 4% low and 23% (13 cases, and 1 with no value). Over amorphous materials of all sorts, they were 1% high and 2% for 50 bond lengths, and 1% high and 13% for 53 coordination numbers. The index did no better than predicting no change. No formation energy or thermal conductivity was compared.", "properties": {"Young's modulus": {"bar": "missed, with an error in a change of 31%, against a bar of 22% and 143% for predicting no change", "least_change_taken_as_resolved": "37%"}, "dielectric constant κ": {"bar": "missed, with an error in a change of 23%, against a bar of 15% and 40% for predicting no change", "least_change_taken_as_resolved": "27%"}, "mean bond length": {"bar": "missed, with an error in a change of 2.7% among films, against a bar of 2% and 22% for predicting no change", "least_change_taken_as_resolved": "4%"}, "mean coordination number": {"bar": "missed, with an error in a change of 13% (15% among films), against a bar of 10% and 69% for predicting no change", "least_change_taken_as_resolved": "17%"}}, "failed": {"refractive index": "an error in a change of 76%, against a bar of 3.5% and 18% for predicting no change"}}, "no_result": "Too few cells gave a relaxed glass. At this density 6 of the 6 melts ended with a large hole, or with no network that runs through the cell in all three directions, and are left out.", "run_times": ["melt and quenches on learned NEPs in LAMMPS, and an anneal on PET-MAD-S 1.6, 6 runs (100 atoms): 4,348 to 4,454 s each on 4 vCPUs (AMD EPYC)."]}